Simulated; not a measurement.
{"subject": "Diffusion of Nb in place of Si, with one Si vacancy, along the Σ11 (113)[1-10] symmetric tilt boundary of CoSi2 (fluorite)", "series": ["Vacancies, alone or with a guest, diffusing along the Σ11 (113)[1-10] symmetric tilt boundary of CoSi2 (fluorite), in which the moving element changes", "Diffusion of Nb in place of Si, with one Si vacancy, along grain boundaries of CoSi2 (fluorite), in which the boundary changes"], "method": "Plane-wave PAW r²SCAN, at a cutoff of 510 eV, with no spin–orbit coupling, zero-point energy, tunnelling or entropy. The periodic cell has 180 sites and one defect, 8.4 Å from its images. Its size is fixed, as are the atoms at its second boundary, 12.1 Å away. The perfect crystal's cell has 96 sites, and meshes that are about as dense. A learned potential proposed the defect's forms and the hops between them, some of several atoms at once, within about 4.5 Å of the boundary. An optimiser of ours then relaxed on r²SCAN's forces the forms that might be lowest, and the forms and saddles of the lowest routes, aiming at 0.03 eV/Å, on 4 k-points and with a Gaussian smearing of 0.25 eV. Those runs had no spin. It passed by those of the host's hops that the potential, corrected by the case's DFT results, put about 0.3 eV or more under their route's top. Hops in which atoms pass from site to site in a ring round the cell, or that take an antisite about half its width from the rest of the defect, were left out. Each relaxed hop was traced from end to end, in steps that move no atom by more than about 1 Å, so a short one may have no points but its ends and its top. No frequencies were calculated. Each energy is a single point on 25 k-points, with a search for lower electronic states, extrapolated from a smearing of 0.15 eV. There the program solves a few k-points and interpolates to the rest, and the search's trials take a coarser mesh. The other methods are such single points on r²SCAN's deciding structures, on 25 k-points, scaled to their own volume of CoSi2: PBEsol (390 eV, lengths × 0.9993) and RPBE (390 eV, lengths × 1.0144). Lengths, charges and moments are r²SCAN's. A route is a chain of hops that carries Nb on without end, at least partly along the named direction, and its migration barrier is its highest point over that defect's lowest form. A guest and its vacancy or extra atom travel together, within about half the cell's width, so routes on which they part are left out. Of the host's atoms only Si was sent from site to site, so forms and routes with antisites weren't sought, though any that turned up count. They could raise or lower the barrier. Each migration barrier counts from the lowest state in its own cell, so where the boundary binds the mover it can have a higher one than the crystal and still carry more.", "known_errors": "In random cases without a gap, a second search, twice as hard and on another potential, changed the easiest direction's value by 0.03 eV on average (2% of the mean value), and by over 0.1 eV in 4 of 32, and the other direction's by 0.02 eV on average (1% of the mean value), and by over 0.1 eV in 3 of 32. In tests, mostly of metals' grain boundaries, a new search in a cell of about twice the area changed the easiest direction's value by 0.15 eV on average (8% of the mean value), and by over 0.1 eV in 7 of 12, and the other direction's by 0.13 eV on average (6% of the mean value), and by over 0.1 eV in 3 of 11. One ordered boundary or interface at 0 K isn't a real one, which is more disordered and has many routes. ", "lab_check": "Too few measurements could be compared to pass or fail our migration barriers in conducting compounds. The mean error of r²SCAN was 1.56 eV for 3 loosely measured activation energies of guests in films of TiN (205% of their size, with all of ours too high). Such measurements disagree widely, and a film may have open gaps between its grains.", "clean_boundary": {"method": "r²SCAN", "crystal": "fluorite", "sigma": 11, "disorientation_deg": 50.48, "energy_J_m2": 1.024, "excess_volume_A": 0.06, "roomiest_hole_radius_A": 2.29, "roomiest_hole_radius_in_the_bulk_A": 2.3, "repeat_in_coincidence_cells": 2, "found_by": "A search of 2,272 trials on interatomic potentials, ranked by the learned PET-MAD, varied the grains' slide, the boundary's number of atoms and its repeat, at the crystal's composition. r²SCAN relaxed the lowest candidates, and this is the lowest of those that ended soundly, or the simplest that ties with it."}, "doubts": ["At the boundary a lone Si vacancy's lowest form has antisites in r²SCAN. Those weren't sought systematically beside the guest, so the pair may be only metastable, and its values don't compare with that vacancy's."], "in_the_perfect_crystal": [{"defect": "Nb in place of Si, with one Si vacancy", "searched": {"PET-MAD": {"starts": 109, "forms": 17, "paths": 79}, "r²SCAN": {"forms": 3, "paths": 2}}, "forms": [{"form": "A", "Nb": {"neighbours_A": {"Co": [2.38, 2.38, 2.38, 2.38], "Si": [2.68, 2.68, 2.68, 2.75, 2.75, 2.75]}, "next_atom_beyond_those_A": 3.66, "Voronoi_volume_A3": 14.6, "from_the_nearest_Si_site_A": 0.13, "Bader_charge_e": 1.26}, "emptiest_Si_site_before_it_was_emptied": {"neighbours_A": {"Co": [2.3, 2.3, 2.3, 2.3], "Si": [2.66, 2.66, 2.66, 2.66, 2.66, 2.66]}, "next_atom_beyond_those_A": 3.76, "Voronoi_volume_A3": 13.5}, "nearest_atom_to_that_site_now_A": 2.09, "Nb_to_that_A": 4.48, "over_the_lowest_form_eV": {"r²SCAN": 0.0}}, {"form": "B", "Nb": {"neighbours_A": {"Co": [2.35, 2.35, 2.38, 2.38], "Si": [2.69, 2.69, 2.7, 2.71, 2.74, 2.74]}, "next_atom_beyond_those_A": 3.7, "Voronoi_volume_A3": 14.4, "from_the_nearest_Si_site_A": 0.07, "Bader_charge_e": 1.26}, "emptiest_Si_site_before_it_was_emptied": {"neighbours_A": {"Co": [2.3, 2.3, 2.3, 2.3], "Si": [2.66, 2.66, 2.66, 2.66, 2.66, 2.66]}, "next_atom_beyond_those_A": 3.76, "Voronoi_volume_A3": 13.5}, "nearest_atom_to_that_site_now_A": 2.15, "Nb_to_that_A": 3.7, "over_the_lowest_form_eV": {"r²SCAN": 0.38}}, {"form": "C", "Nb": {"neighbours_A": {"Co": [2.33, 2.33, 2.42, 2.43], "Si": [2.73, 2.73, 2.73, 2.73, 2.84]}, "next_atom_beyond_those_A": 3.6, "Voronoi_volume_A3": 15.9, "from_the_nearest_Si_site_A": 0.25, "Bader_charge_e": 1.26}, "emptiest_Si_site_before_it_was_emptied": {"neighbours_A": {"Co": [2.3, 2.3, 2.3, 2.3], "Si": [2.66, 2.66, 2.66, 2.66, 2.66, 2.66]}, "next_atom_beyond_those_A": 3.76, "Voronoi_volume_A3": 13.5}, "nearest_atom_to_that_site_now_A": 2.11, "Nb_to_that_A": 2.41, "over_the_lowest_form_eV": {"r²SCAN": 0.43}}], "main_hops": [{"hop": 1, "between_forms": ["C", "C"], "atoms_that_move_A": [["Nb", 2.15]], "Nb_at_the_top": {"neighbours_A": {"Co": [2.26, 2.26]}, "next_atom_beyond_those_A": 3.0, "Voronoi_volume_A3": 17.3, "Bader_charge_e": 1.26}, "top_over_its_two_ends_eV": {"r²SCAN": [1.22, 1.22]}, "top_over_the_lowest_form_eV": {"r²SCAN": 1.66}}, {"hop": 2, "between_forms": ["C", "B"], "atoms_that_move_A": [["Si", 2.74]], "Si_at_the_top": {"neighbours_A": {"Co": [2.11, 2.11]}, "next_atom_beyond_those_A": 2.68, "Voronoi_volume_A3": 15.7, "Bader_charge_e": 0.78}, "top_over_its_two_ends_eV": {"r²SCAN": [1.68, 1.74]}, "top_over_the_lowest_form_eV": {"r²SCAN": 2.12}}], "lowest_route_in_any_direction": {"hops_in_a_repeat": 6, "repeat_A": 3.76, "highest_hop": 2, "migration_barrier_eV": {"r²SCAN": 2.12, "PBEsol": 1.95, "RPBE": 1.88}}}], "at_the_boundary": [{"defect": "Nb in place of Si, with one Si vacancy", "searched": {"PET-MAD": {"starts": 700, "forms": 369, "paths": 663}, "r²SCAN": {"forms": 30, "paths": 24, "further_tops_looked_at": 26}}, "forms": [{"form": "A", "Nb": {"height_A": 0.22, "neighbours_A": {"Co": [2.48, 2.58, 2.58, 2.79, 2.96, 2.96], "Si": [2.59, 2.6, 2.79, 2.79, 2.87, 2.92, 3.1]}, "next_atom_beyond_those_A": 3.72, "Voronoi_volume_A3": 15.2, "from_the_nearest_Si_site_A": 0.93}, "emptiest_Si_site_before_it_was_emptied": {"height_A": 1.13, "neighbours_A": {"Co": [2.2, 2.22, 2.46, 2.47], "Si": [2.27, 2.46, 2.52, 2.63, 2.68, 2.71]}, "next_atom_beyond_those_A": 3.42, "Voronoi_volume_A3": 12.1}, "nearest_atom_to_that_site_now_A": 1.35, "Nb_to_that_A": 1.35, "over_the_lowest_form_eV": {"r²SCAN": 0.0}}, {"form": "B", "Nb": {"height_A": 0.22, "neighbours_A": {"Si": [2.56, 2.61, 2.61, 2.67, 2.79, 2.95, 3.12, 3.16, 3.21], "Co": [2.65, 2.81, 2.97, 2.98, 3.18]}, "next_atom_beyond_those_A": 3.41, "Voronoi_volume_A3": 16.0, "from_the_nearest_Si_site_A": 1.72}, "emptiest_Si_site_before_it_was_emptied": {"height_A": 0.04, "neighbours_A": {"Co": [2.28, 2.31, 2.34, 2.4], "Si": [2.57, 2.71, 2.73, 2.78, 2.81, 2.84]}, "next_atom_beyond_those_A": 3.5, "Voronoi_volume_A3": 14.8}, "nearest_atom_to_that_site_now_A": 1.72, "Nb_to_that_A": 1.72, "host_atoms_well_off_their_sites": 1, "over_the_lowest_form_eV": {"r²SCAN": 1.96}}, {"form": "C", "Nb": {"height_A": 0.59, "neighbours_A": {"Si": [2.47, 2.49, 2.51, 2.52, 2.65, 2.7, 2.88, 3.15], "Co": [2.8, 2.85, 2.86, 2.88, 3.0]}, "next_atom_beyond_those_A": 3.52, "Voronoi_volume_A3": 14.9, "from_the_nearest_Si_site_A": 2.15}, "emptiest_Si_site_before_it_was_emptied": {"height_A": 1.13, "neighbours_A": {"Co": [2.2, 2.22, 2.46, 2.47], "Si": [2.27, 2.46, 2.52, 2.63, 2.68, 2.71]}, "next_atom_beyond_those_A": 3.42, "Voronoi_volume_A3": 12.1}, "nearest_atom_to_that_site_now_A": 2.05, "Nb_to_that_A": 4.7, "over_the_lowest_form_eV": {"r²SCAN": 2.18}}, {"form": "D", "Nb": {"height_A": 0.44, "neighbours_A": {"Si": [2.53, 2.54, 2.55, 2.68, 2.71, 2.78, 2.95, 2.96], "Co": [2.83, 2.86, 2.91, 2.94]}, "next_atom_beyond_those_A": 3.17, "Voronoi_volume_A3": 15.7, "from_the_nearest_Si_site_A": 2.06}, "emptiest_Si_site_before_it_was_emptied": {"height_A": 1.38, "neighbours_A": {"Co": [2.3, 2.42, 2.45, 2.46], "Si": [2.54, 2.57, 2.6, 2.63, 2.86, 2.95]}, "next_atom_beyond_those_A": 3.6, "Voronoi_volume_A3": 14.2}, "nearest_atom_to_that_site_now_A": 2.21, "Nb_to_that_A": 2.5, "over_the_lowest_form_eV": {"r²SCAN": 2.37}}, {"form": "E", "Nb": {"height_A": 0.34, "neighbours_A": {"Si": [2.49, 2.49, 2.54, 2.6, 2.64, 2.83, 3.08], "Co": [2.82, 2.87, 2.91, 2.96]}, "next_atom_beyond_those_A": 3.2, "Voronoi_volume_A3": 15.3, "from_the_nearest_Si_site_A": 2.07}, "emptiest_Si_site_before_it_was_emptied": {"height_A": 2.29, "neighbours_A": {"Co": [2.28, 2.3, 2.32, 2.58], "Si": [2.57, 2.63, 2.63, 2.71, 2.71, 2.71]}, "next_atom_beyond_those_A": 3.45, "Voronoi_volume_A3": 13.8}, "nearest_atom_to_that_site_now_A": 2.15, "Nb_to_that_A": 2.82, "over_the_lowest_form_eV": {"r²SCAN": 2.48}}, {"form": "F", "Nb": {"height_A": 1.01, "neighbours_A": {"Co": [2.44, 2.47, 2.7, 2.81, 2.9, 3.08], "Si": [2.45, 2.54, 2.61, 2.62, 2.66, 2.67]}, "next_atom_beyond_those_A": 3.69, "Voronoi_volume_A3": 14.0, "from_the_nearest_Si_site_A": 1.85}, "emptiest_Si_site_before_it_was_emptied": {"height_A": 0.04, "neighbours_A": {"Co": [2.28, 2.31, 2.34, 2.4], "Si": [2.57, 2.71, 2.73, 2.78, 2.81, 2.84]}, "next_atom_beyond_those_A": 3.5, "Voronoi_volume_A3": 14.8}, "nearest_atom_to_that_site_now_A": 1.85, "Nb_to_that_A": 1.85, "over_the_lowest_form_eV": {"r²SCAN": 2.55}}, {"form": "G", "Nb": {"height_A": 0.73, "neighbours_A": {"Co": [2.37, 2.45, 2.76], "Si": [2.39, 2.59, 2.65, 2.71, 2.73, 2.76]}, "next_atom_beyond_those_A": 3.18, "Voronoi_volume_A3": 15.5, "from_the_nearest_Si_site_A": 0.45}, "emptiest_Si_site_before_it_was_emptied": {"height_A": 1.13, "neighbours_A": {"Co": [2.2, 2.22, 2.46, 2.47], "Si": [2.27, 2.46, 2.52, 2.63, 2.68, 2.71]}, "next_atom_beyond_those_A": 3.42, "Voronoi_volume_A3": 12.1}, "nearest_atom_to_that_site_now_A": 1.96, "Nb_to_that_A": 3.73, "over_the_lowest_form_eV": {"r²SCAN": 2.6}}, {"form": "H", "Nb": {"height_A": 1.15, "neighbours_A": {"Si": [2.48, 2.5, 2.51, 2.51, 2.53, 2.56], "Co": [2.48, 2.54, 2.56, 2.68, 2.9, 2.94]}, "next_atom_beyond_those_A": 3.73, "Voronoi_volume_A3": 13.4, "from_the_nearest_Si_site_A": 2.13}, "emptiest_Si_site_before_it_was_emptied": {"height_A": 1.13, "neighbours_A": {"Co": [2.19, 2.2, 2.4], "Si": [2.27, 2.49, 2.51, 2.54, 2.72, 2.73]}, "next_atom_beyond_those_A": 3.45, "Voronoi_volume_A3": 12.7}, "nearest_atom_to_that_site_now_A": 2.22, "Nb_to_that_A": 2.28, "over_the_lowest_form_eV": {"r²SCAN": 3.05}}], "main_hops": [{"hop": 1, "between_forms": ["C", "G"], "atoms_that_move_A": [["Nb", 2.31]], "Nb_at_the_top": {"height_A": 0.7, "neighbours_A": {"Co": [2.37, 2.46], "Si": [2.4, 2.56, 2.6, 2.66]}, "next_atom_beyond_those_A": 3.07, "Voronoi_volume_A3": 16.7}, "top_over_its_two_ends_eV": {"r²SCAN": [0.86, 0.45]}, "top_over_the_lowest_form_eV": {"r²SCAN": 3.05}}, {"hop": 2, "between_forms": ["one that isn't listed", "one that isn't listed"], "atoms_that_move_A": [["Si", 2.43], ["Si", 2.3], ["Si", 1.25], ["Nb", 0.9]], "Nb_at_the_top": {"height_A": 0.47, "neighbours_A": {"Co": [2.45, 2.69, 3.04, 3.08], "Si": [2.53, 2.63, 2.71, 2.93, 2.97, 3.03, 3.08]}, "next_atom_beyond_those_A": 3.26, "Voronoi_volume_A3": 16.9, "moment_muB": 0.04}, "top_over_the_lowest_form_eV": {"r²SCAN": 3.17}}, {"hop": 3, "between_forms": ["B", "F"], "atoms_that_move_A": [["Nb", 3.26], ["Si", 0.98]], "Nb_at_the_top": {"height_A": 0.3, "neighbours_A": {"Co": [2.27, 2.41, 2.53, 2.66], "Si": [2.49, 2.63]}, "next_atom_beyond_those_A": 2.97, "Voronoi_volume_A3": 16.2}, "top_over_its_two_ends_eV": {"r²SCAN": [1.24, 0.64]}, "top_over_the_lowest_form_eV": {"r²SCAN": 3.19}}, {"hop": 4, "between_forms": ["H", "one that isn't listed"], "atoms_that_move_A": [["Si", 2.64]], "Si_at_the_top": {"height_A": 0.16, "neighbours_A": {"Co": [2.11, 2.22, 2.4], "Nb": [2.47], "Si": [2.53, 2.6]}, "next_atom_beyond_those_A": 2.96, "Voronoi_volume_A3": 15.9}, "top_over_the_lowest_form_eV": {"r²SCAN": 3.22}}, {"hop": 5, "between_forms": ["H", "F"], "atoms_that_move_A": [["Si", 2.71]], "Si_at_the_top": {"height_A": 0.15, "neighbours_A": {"Co": [2.11, 2.2, 2.39], "Nb": [2.49], "Si": [2.56, 2.64]}, "next_atom_beyond_those_A": 2.74, "Voronoi_volume_A3": 15.9}, "top_over_its_two_ends_eV": {"r²SCAN": [0.19, 0.69]}, "top_over_the_lowest_form_eV": {"r²SCAN": 3.24}}, {"hop": 6, "between_forms": ["one that isn't listed", "one that isn't listed"], "atoms_that_move_A": [["Si", 2.55], ["Si", 2.45]], "Si_at_the_top": {"height_A": 1.45, "neighbours_A": {"Co": [2.18, 2.23, 2.62], "Si": [2.42]}, "next_atom_beyond_those_A": 2.84, "Voronoi_volume_A3": 16.2}, "top_over_the_lowest_form_eV": {"r²SCAN": 3.39}}, {"hop": 7, "between_forms": ["E", "D"], "atoms_that_move_A": [["Si", 2.63]], "Si_at_the_top": {"height_A": 1.93, "neighbours_A": {"Co": [2.15, 2.28], "Si": [2.39, 2.56], "Nb": [2.72]}, "next_atom_beyond_those_A": 2.8, "Voronoi_volume_A3": 15.2}, "top_over_its_two_ends_eV": {"r²SCAN": [0.97, 1.08]}, "top_over_the_lowest_form_eV": {"r²SCAN": 3.45}}], "lowest_route_along_[1-10]": {"hops_in_a_repeat": 14, "repeat_A": {"[1-10]": 7.52, "[33-2]": 0.0}, "highest_hop": 5, "migration_barrier_eV": {"r²SCAN": 3.24, "PBEsol": 3.1, "RPBE": 2.67}}, "lowest_route_along_[33-2]": {"hops_in_a_repeat": 17, "repeat_A": {"[1-10]": 1.88, "[33-2]": 6.23}, "highest_hop": 7, "migration_barrier_eV": {"r²SCAN": 3.45, "PBEsol": 3.12, "RPBE": 2.82}}}], "result": {"in the perfect crystal": {"migration_barrier_eV": {"r²SCAN": 2.12, "PBEsol": 1.95, "RPBE": 1.88}}, "along [1-10]": {"migration_barrier_eV": {"r²SCAN": 3.24, "PBEsol": 3.1, "RPBE": 2.67}}, "along [33-2]": {"migration_barrier_eV": {"r²SCAN": 3.45, "PBEsol": 3.12, "RPBE": 2.82}}, "segregation_energy_eV_negative_if_bound": {"r²SCAN": -3.06, "PBEsol": -3.0, "RPBE": -2.52}, "easiest_top_over_the_lowest_state_in_the_perfect_crystal_eV": {"r²SCAN": 0.19, "PBEsol": 0.1, "RPBE": 0.15}, "easiest_direction_less_the_perfect_crystal_eV": {"r²SCAN": 1.13, "PBEsol": 1.15, "RPBE": 0.79}, "agreement": "The methods agree on the sign. In r²SCAN, PBEsol and RPBE the migration barrier is higher along the boundary. They span 0.36 eV, or 31% of the largest.", "with_the_segregation_energy_counted": {"about": "That difference plus the segregation energy is the change in the activation energy of the flux that this defect carries, while it's dilute and in equilibrium with the perfect crystal. A strongly bound one soon fills its sites, and then gains less. Another defect may carry more.", "easiest_direction_less_the_perfect_crystal_eV": {"r²SCAN": -1.93, "PBEsol": -1.85, "RPBE": -1.73}, "agreement": "The methods agree on the sign. In r²SCAN, PBEsol and RPBE that flux has a lower activation energy along the boundary. They span 0.20 eV, or 10% of the largest."}, "log10_rates": {"about": "The common logarithm of (kT/h) exp(−E/kT), per second, with that migration barrier as E. The prefactor is assumed, and entropies and correlation are left out, so it may be off by a few powers of ten. It's for a defect that is already there.", "at_100_C": {"easiest direction": {"r²SCAN": -30.9, "PBEsol": -29.0, "RPBE": -23.2, "spread": 7.7}, "perfect crystal": {"r²SCAN": -15.7, "PBEsol": -13.4, "RPBE": -12.5, "spread": 3.2}}, "at_400_C": {"easiest direction": {"r²SCAN": -11.1, "PBEsol": -10.1, "RPBE": -6.8, "spread": 4.3}, "perfect crystal": {"r²SCAN": -2.7, "PBEsol": -1.5, "RPBE": -0.9, "spread": 1.8}}}}, "structures": {"of": "Nb in place of Si, with one Si vacancy, at the boundary, relaxed in r²SCAN", "cell_A": [[9.3966, 6.233, 0.0], [-5.638, 6.233, 0.0], [0.0, 0.0, 24.167]], "boundary_at_z_A": 12.08, "symbols": "Co Co Co Co Co Co Si Si Si Si Si Si Si Si Si Si Si Si Si Si Si Si Si Si Si Si Co Co Co Co Co Co Co Co Co Co Co Co Co Co Co Co Co Co Co Co Co Co Co Co Co Co Co Co Co Co Co Co Co Co Co Co Co Co Co Co Co Co Co Co Co Co Co Co Co Co Co Co Co Co Si Si Si Si Si Si Si Si Si Si Si Si Si Si Si Si Si Si Si Si Si Si Si Si Si Si Si Si Si Si Si Si Si Si Si Si Si Si Si Si Si Si Si Si Si Si Si Si Si Si Si Si Si Si Si Si Si Si Si Si Si Si Si Si Si Si Si Si Si Si Si Si Si Si Si Si Si Si Si Si Si Si Si Si Si Si Si Si Si Si Si Si Si Si Si Si Si Si Nb", "lowest_form_A": [[7.51, 2.23, 22.85], [1.81, 0.6, 24.09], [5.7, 0.65, 24.14], [9.39, 8.46, 22.85], [3.69, 6.83, 24.09], [7.58, 6.89, 24.14], [5.77, 3.02, 0.04], [1.75, 3.0, 0.04], [3.74, 4.72, 1.1], [7.53, 4.78, 1.14], [3.75, 0.21, 1.38], [7.53, 0.15, 1.49], [1.9, 6.19, 22.57], [3.75, 0.09, 22.69], [7.52, 4.69, 23.04], [3.75, 4.53, 23.04], [7.65, 9.26, 0.04], [3.63, 9.23, 0.04], [5.62, 10.95, 1.1], [9.41, 11.02, 1.14], [5.63, 6.44, 1.38], [9.41, 6.39, 1.49], [3.78, 12.42, 22.57], [5.63, 6.33, 22.69], [9.4, 10.92, 23.04], [5.63, 10.76, 23.04], [5.64, 4.11, 2.04], [1.87, 4.04, 2.06], [3.76, 1.2, 3.46], [7.51, 1.21, 3.49], [3.75, 4.62, 5.27], [7.52, 4.63, 5.29], [1.88, 1.74, 6.76], [5.62, 1.75, 6.79], [5.63, 5.16, 8.52], [1.87, 5.15, 8.55], [7.53, 2.31, 9.99], [3.7, 2.3, 10.08], [1.88, 4.0, 10.84], [7.55, 5.6, 12.02], [3.73, 5.65, 12.06], [3.73, 2.15, 14.01], [7.53, 2.19, 14.14], [5.64, 5.02, 15.53], [1.88, 5.02, 15.55], [5.62, 1.61, 17.31], [1.88, 1.61, 17.28], [7.52, 4.5, 18.79], [3.76, 4.47, 18.84], [3.76, 1.05, 20.58], [7.51, 1.07, 20.58], [1.85, 3.91, 22.08], [5.66, 3.96, 22.09], [7.52, 10.34, 2.04], [3.75, 10.28, 2.06], [5.64, 7.44, 3.46], [9.4, 7.44, 3.5], [5.64, 10.86, 5.28], [9.39, 10.86, 5.29], [3.75, 7.97, 6.73], [7.53, 7.99, 6.8], [7.51, 11.42, 8.56], [3.79, 11.4, 8.58], [9.44, 8.55, 10.08], [5.62, 8.46, 9.99], [3.75, 10.18, 10.78], [9.45, 11.91, 12.02], [5.57, 11.62, 12.07], [5.64, 8.31, 14.14], [9.42, 8.43, 14.01], [7.51, 11.27, 15.5], [3.77, 11.27, 15.53], [7.54, 7.85, 17.31], [3.76, 7.84, 17.35], [9.4, 10.73, 18.79], [5.64, 10.72, 18.83], [5.64, 7.29, 20.58], [9.4, 7.3, 20.58], [3.73, 10.14, 22.07], [7.54, 10.2, 22.09], [5.63, 1.8, 2.3], [1.88, 1.76, 2.3], [3.77, 3.49, 3.29], [7.51, 3.49, 3.31], [1.87, 5.18, 4.07], [5.64, 5.19, 4.08], [1.88, 0.64, 4.75], [5.63, 0.65, 4.76], [3.75, 2.31, 5.57], [7.5, 2.32, 5.57], [1.88, 4.04, 6.48], [5.63, 4.05, 6.46], [3.74, 5.72, 7.27], [7.54, 5.73, 7.3], [7.51, 1.17, 7.96], [3.74, 1.19, 8.03], [1.87, 2.81, 8.78], [5.6, 2.88, 8.76], [7.45, 4.62, 9.72], [3.82, 4.58, 9.7], [7.48, 0.04, 10.52], [5.64, 6.13, 10.61], [3.66, -0.0, 10.67], [5.62, 1.7, 10.95], [3.79, 3.35, 12.08], [7.59, 3.23, 12.12], [5.67, 1.53, 13.19], [5.65, 6.02, 13.47], [1.87, 6.08, 13.56], [3.76, 4.44, 14.37], [7.53, 4.49, 14.34], [5.61, 2.75, 15.34], [1.88, 2.7, 15.21], [7.52, 1.04, 16.12], [3.75, 1.06, 16.05], [7.53, 5.6, 16.78], [3.76, 5.58, 16.82], [5.63, 3.92, 17.62], [1.88, 3.9, 17.59], [7.51, 2.18, 18.5], [3.75, 2.18, 18.5], [5.64, 0.5, 19.31], [1.87, 0.51, 19.3], [1.87, 5.05, 20.02], [5.65, 5.05, 20.03], [7.51, 3.39, 20.75], [3.76, 3.34, 20.82], [1.95, 1.62, 21.76], [5.56, 1.65, 21.77], [7.52, 8.03, 2.3], [3.76, 8.0, 2.3], [5.65, 9.72, 3.29], [9.38, 9.72, 3.31], [3.76, 11.42, 4.07], [7.52, 11.42, 4.08], [3.76, 6.87, 4.73], [7.52, 6.89, 4.77], [5.65, 8.54, 5.56], [9.4, 8.55, 5.58], [3.76, 10.29, 6.47], [7.52, 10.29, 6.48], [5.63, 11.96, 7.28], [9.39, 11.96, 7.3], [9.42, 7.42, 8.03], [5.63, 7.4, 7.95], [3.77, 9.07, 8.69], [7.55, 9.12, 8.78], [9.31, 10.86, 9.75], [5.73, 10.79, 9.76], [9.53, 6.3, 10.63], [3.76, 7.78, 10.94], [7.53, 7.87, 10.94], [5.58, 9.33, 12.12], [9.36, 9.61, 12.08], [7.52, 7.72, 13.18], [3.75, 7.7, 13.23], [7.47, 12.31, 13.43], [3.81, 12.34, 13.51], [5.64, 10.64, 14.33], [9.39, 10.72, 14.35], [7.54, 8.98, 15.32], [3.78, 8.98, 15.37], [9.41, 7.3, 16.05], [5.64, 7.26, 16.16], [9.38, 11.83, 16.78], [5.65, 11.82, 16.79], [7.51, 10.16, 17.6], [3.77, 10.15, 17.62], [9.41, 8.42, 18.49], [5.65, 8.42, 18.51], [7.53, 6.74, 19.31], [3.75, 6.73, 19.33], [3.76, 11.29, 20.02], [7.52, 11.28, 20.02], [9.39, 9.62, 20.75], [5.64, 9.59, 20.81], [3.83, 7.86, 21.76], [7.44, 7.88, 21.77], [1.87, 1.62, 12.3]], "top_of_the_easiest_route_A": [[7.51, 2.23, 22.85], [1.81, 0.6, 24.09], [5.7, 0.65, 24.14], [9.39, 8.46, 22.85], [3.69, 6.83, 24.09], [7.58, 6.89, 24.14], [5.77, 3.02, 0.04], [1.75, 3.0, 0.04], [3.74, 4.72, 1.1], [7.53, 4.78, 1.14], [3.75, 0.21, 1.38], [7.53, 0.15, 1.49], [1.9, 6.19, 22.57], [3.75, 0.09, 22.69], [7.52, 4.69, 23.04], [3.75, 4.53, 23.04], [7.65, 9.26, 0.04], [3.63, 9.23, 0.04], [5.62, 10.95, 1.1], [9.41, 11.02, 1.14], [5.63, 6.44, 1.38], [9.41, 6.39, 1.49], [3.78, 12.42, 22.57], [5.63, 6.33, 22.69], [9.4, 10.92, 23.04], [5.63, 10.76, 23.04], [5.64, 4.11, 2.03], [1.87, 4.04, 2.06], [3.76, 1.2, 3.44], [7.52, 1.2, 3.48], [3.76, 4.61, 5.26], [7.52, 4.62, 5.28], [1.88, 1.71, 6.67], [5.64, 1.73, 6.75], [5.63, 5.15, 8.51], [1.87, 5.13, 8.52], [7.54, 2.31, 9.98], [3.74, 2.26, 9.93], [1.81, 3.88, 10.76], [7.56, 5.62, 12.01], [3.78, 5.6, 12.02], [3.74, 2.25, 14.11], [7.53, 2.29, 14.15], [5.69, 5.1, 15.58], [1.87, 5.09, 15.58], [5.62, 1.65, 17.33], [1.88, 1.64, 17.39], [7.53, 4.52, 18.82], [3.76, 4.5, 18.85], [3.76, 1.07, 20.6], [7.52, 1.08, 20.59], [1.85, 3.91, 22.08], [5.66, 3.96, 22.1], [7.52, 10.34, 2.03], [3.75, 10.28, 2.05], [5.64, 7.43, 3.45], [9.39, 7.44, 3.48], [5.64, 10.84, 5.26], [9.39, 10.86, 5.28], [3.75, 7.96, 6.73], [7.5, 7.97, 6.74], [7.5, 11.4, 8.54], [3.8, 11.4, 8.56], [9.39, 8.45, 9.86], [5.61, 8.47, 10.0], [3.74, 10.18, 10.76], [9.52, 12.08, 12.02], [5.62, 11.63, 12.07], [5.67, 8.37, 14.12], [9.42, 8.41, 14.09], [7.45, 11.32, 15.57], [3.8, 11.32, 15.56], [7.54, 7.9, 17.34], [3.77, 7.89, 17.34], [9.39, 10.76, 18.81], [5.64, 10.73, 18.87], [5.64, 7.3, 20.59], [9.39, 7.31, 20.6], [3.73, 10.14, 22.09], [7.54, 10.2, 22.1], [5.64, 1.8, 2.28], [1.88, 1.76, 2.28], [3.77, 3.48, 3.27], [7.51, 3.48, 3.3], [1.87, 5.18, 4.06], [5.64, 5.19, 4.06], [1.88, 0.62, 4.69], [5.63, 0.64, 4.73], [3.77, 2.3, 5.53], [7.51, 2.31, 5.55], [1.88, 4.02, 6.44], [5.64, 4.04, 6.44], [3.74, 5.71, 7.26], [7.53, 5.71, 7.28], [7.51, 1.15, 7.96], [3.74, 1.16, 7.92], [1.89, 2.78, 8.66], [5.63, 2.85, 8.72], [7.46, 4.62, 9.7], [3.8, 4.55, 9.68], [7.51, -0.01, 10.51], [5.63, 6.11, 10.6], [3.7, -0.05, 10.71], [5.63, 1.64, 10.89], [3.9, 3.17, 11.95], [7.57, 3.27, 12.1], [5.62, 1.64, 13.18], [5.68, 6.07, 13.47], [1.87, 6.34, 13.64], [3.91, 4.58, 14.47], [7.57, 4.57, 14.34], [5.63, 2.8, 15.37], [1.88, 2.68, 15.45], [7.52, 1.1, 16.15], [3.75, 1.1, 16.11], [7.55, 5.64, 16.82], [3.76, 5.64, 16.85], [5.65, 3.96, 17.65], [1.88, 3.96, 17.64], [7.52, 2.22, 18.52], [3.76, 2.2, 18.55], [5.64, 0.53, 19.33], [1.87, 0.52, 19.35], [1.88, 5.07, 20.04], [5.65, 5.07, 20.05], [7.51, 3.4, 20.76], [3.76, 3.36, 20.83], [1.95, 1.63, 21.77], [5.56, 1.65, 21.79], [7.51, 8.03, 2.28], [3.76, 8.0, 2.29], [5.64, 9.71, 3.28], [9.38, 9.72, 3.29], [3.76, 11.41, 4.05], [7.52, 11.42, 4.06], [3.76, 6.86, 4.73], [7.51, 6.87, 4.73], [5.63, 8.54, 5.54], [9.38, 8.55, 5.54], [3.76, 10.28, 6.45], [7.51, 10.28, 6.45], [5.64, 11.94, 7.26], [9.4, 11.94, 7.28], [9.4, 7.37, 7.87], [5.63, 7.39, 7.94], [3.77, 9.07, 8.68], [7.5, 9.1, 8.73], [9.29, 10.82, 9.75], [5.74, 10.81, 9.77], [9.57, 6.26, 10.66], [3.75, 7.75, 10.94], [7.52, 7.8, 10.88], [5.62, 9.39, 12.09], [9.69, 8.69, 11.93], [7.55, 7.75, 13.16], [3.78, 7.77, 13.21], [7.4, 12.42, 13.44], [3.85, 12.36, 13.49], [5.64, 10.71, 14.32], [9.19, 10.83, 14.37], [7.53, 9.02, 15.34], [3.8, 9.05, 15.37], [9.4, 7.32, 16.12], [5.66, 7.33, 16.16], [9.38, 11.87, 16.81], [5.63, 11.86, 16.86], [7.5, 10.19, 17.64], [3.77, 10.19, 17.64], [9.4, 8.44, 18.54], [5.65, 8.44, 18.53], [7.53, 6.77, 19.33], [3.75, 6.76, 19.33], [3.76, 11.3, 20.05], [7.52, 11.3, 20.05], [9.39, 9.63, 20.76], [5.64, 9.59, 20.83], [3.83, 7.86, 21.77], [7.44, 7.88, 21.79], [1.85, 3.88, 13.24]]}, "run_times": ["search for forms and paths on the learned potential PET-MAD (179 atoms): 20,070 s on 16 vCPUs (AMD EPYC 9755).", "r²SCAN relaxations of forms, paths and saddles in the DFT code, 19 runs (179 atoms): 17 to 188 s each on one H100.", "force constants on the learned potential PET-MAD, from which DFT's optimiser starts, 16 runs (179 atoms): 73 to 530 s each on 8 vCPUs (AMD EPYC 9755).", "search for forms and paths on the learned potential PET-MAD, 12 runs (95 to 179 atoms): 1 to 3,163 s each on 8 vCPUs (AMD EPYC 9755).", "r²SCAN single point, with a search for lower electronic states, in the DFT code, 16 runs (179 to 180 atoms): 54 to 88 s each on one H100.", "PBEsol stresses of the perfect crystal, for its lattice, in the DFT code (3 atoms): 6 s on 16 vCPUs (AMD EPYC).", "PBEsol single point, with a search for lower electronic states, in the DFT code, 5 runs (179 to 180 atoms): 23 to 25 s each on one H100.", "RPBE stresses of the perfect crystal, for its lattice, in the DFT code (3 atoms): 6 s on 16 vCPUs (AMD EPYC).", "RPBE single point, with a search for lower electronic states, in the DFT code, 4 runs (179 atoms): 25 to 36 s each on one H100.", "RPBE single point, with a search for lower electronic states, in the DFT code (180 atoms): 26 s on one H200.", "r²SCAN relaxations of forms, paths and saddles in the DFT code, 4 runs (95 atoms): 348 to 577 s each on 8 vCPUs (AMD EPYC 9755).", "r²SCAN single point, with a search for lower electronic states, in the DFT code, 6 runs (95 to 96 atoms): 340 to 853 s each on 8 vCPUs (AMD EPYC, AMD EPYC 9755).", "PBEsol single point, with a search for lower electronic states, in the DFT code, 3 runs (95 to 96 atoms): 149 to 289 s each on 8 vCPUs (AMD EPYC, AMD EPYC 9755).", "RPBE single point, with a search for lower electronic states, in the DFT code, 3 runs (95 to 96 atoms): 137 to 271 s each on 8 vCPUs (AMD EPYC, AMD EPYC 9755)."]}